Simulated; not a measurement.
{"formula": "BaO", "space_group": "Fm-3m", "property": "barrier to an ion's migration", "of": {"ion": "Ba", "charge": 2, "mechanism": "interstitial", "path": "the easiest"}, "method": {"name": "HSE06 in a supercell, on paths from nudged elastic bands in the learned potential PET-OMat", "program": "The DFT code, with UPET 0.3.1 and ASE 3.30 for the paths", "known_error": "In our tests on 21 barriers of charged defects in insulators, nearly all of them vacancies, HSE06 missed the measured one by 0.16 eV on average and was too low in 17, where r²SCAN missed by 0.13 eV."}, "notes": ["The barrier is the least energy, above the lowest form of one isolated interstitial, at which the hops that were found join into an endless path. The energy to make the interstitial, its binding to other defects, and zero-point motion are left out.", "HSE06 samples the supercell's whole zone with one special k-point.", "Within one search, any second potential only recalculates the energies, with no atom moved, and its figures aren't given here.", "The search follows a limited number of forms and hops, and can miss a lower path.", "Fixed settings of the search for hops, unless a run says otherwise: BFGS relaxes the defect's forms to 0.015 eV/Å or for 150 steps, whichever comes first. A band starts with 5 to 9 images between its ends, and has springs of 1 eV/Å² and the improved tangent. FIRE moves it to 0.3 eV/Å or for 25 steps, and then, with its top image climbing and looser limits for the others, to 0.04 eV/Å or for 80 steps. A band that passes a resting place is split there. A top image that hasn't settled is then moved on its own, by BFGS. A hop is given up if its ends relax to other places, if over 0.12 eV/Å is left on its top image, or if an atom jumps over 2.2 Å between images. In a larger cell BFGS relaxes each form and saddle to 0.01 eV/Å or for 110 steps, with a saddle kept from moving along its band. Any band still running 120 minutes into the search is stopped, and so is any relaxation at 180 minutes.", "Fixed settings of DFT's correction of a hop: it takes up to 10 quasi-Newton steps, which start from the potential's force constants and move no atom over 0.2 Å. They end once the next is predicted to change the energy by under 0.02 eV, or 0.06 after the last that is allowed, and that change is added. A saddle whose first forces reach 0.15 eV/Å (rms) is also tested by a step off it, if any step is left. HSE06 takes its own such steps after the semilocal functional's, from that one's geometry and force constants wherever it has settled the cell.", "The remaining notes are on the crystal's structure and ground state.", "The gap in r²SCAN is typically 20 to 30% too narrow, by our tests."], "structure": {"cell": {"a": 5.544}, "sites": [["Ba", "4a", 0, 0, 0], ["O", "4b", 0.5, 0.5, 0.5]], "relaxed_in": "r²SCAN", "starting_structure": "a measured one from the Crystallography Open Database"}, "values": {"barrier_eV": 0.16, "path_crosses_the_crystal": "in all three directions", "hops_calculated_in_DFT": [{"between": "two like interstitial sites", "atoms_move_by_Å": [2.4, 2.4], "saddle_above_the_lowest_form_eV": 0.16}], "neighbours_of_the_ion_that_moves_farthest": {"at_the_limiting_saddle": "4 O at 2.44 to 2.76 Å and 4 Ba at 3.04 to 3.10 Å", "nearest_other_atom_there": "O at 3.91 Å", "nearest_O_there_had_they_not_moved": "2.26 to 3.28 Å"}, "by_the_learned_potential_alone": {"barrier_without_size_correction_eV": 0.3, "energies_along_the_limiting_hop_without_size_correction_eV": [0.0, 0.1, 0.25, 0.3, 0.24, 0.09, 0.0], "limiting_hop_bows_by_Å": 0.0}}, "ground_state": {"method": "r²SCAN", "program": "dft", "energy_above_hull_meV_per_atom": 0, "magnetic_order": "none"}, "notes_on_the_results": {"notes": ["The supercell has 54 atoms and repeats every 11.8 Å, with the crystal's lattice held. The interstitial is made by adding Ba²⁺, against a uniform background charge, so no polaron goes with it. The lattice is r²SCAN's, and HSE06's own could give another barrier. PET-MAD was tried first, but didn't reach the saddle of a hop that might decide the barrier. The potential has no notion of charge, so its own energies may be those of another charge.", "The potential's own values and the hops' lengths come from structures that the learned potential PET-OMat relaxed and DFT didn't. The potential was trained on PBE, and has no notion of charge.", "As the potential relaxes it in this supercell, without DFT, the interstitial is at (0.25, 0.25, 0.25), with 4 O at 2.45 Å and 4 Ba at 2.99 Å.", "The barrier isn't corrected for the strain between the defect and its periodic copies, which is often worth 0.1 eV. The potential's correction, from a cell of 324 atoms (20.4 Å), wasn't applied, since it would cancel over half of the barrier: it is −0.11 eV, on structures that the potential relaxed and DFT didn't. By a sum over point charges, the charge's interaction with its copies makes the barrier too high by about 0.5 eV divided by the static permittivity, which wasn't calculated.", "For comparison, r²SCAN by the DFT code puts the limiting saddle 0.19 eV above the same form of the interstitial, in the same supercell, where HSE06 has 0.16.", "On the interstitial and the saddle as r²SCAN had relaxed them, HSE06 found forces of 0.04 and 0.05 eV/Å (rms), so small that the gain from relaxing was only estimated."]}, "run_times": {"this_property": ["HSE06 single point, 3 runs: from 3 s (2 atoms, 5×5×5 k-mesh) to 32 s (55 atoms, 1 k-point, charged cell) on 16 vCPUs (AMD EPYC), summing to 66 s.", "r²SCAN single point, 5 runs: from 3 s (2 atoms, 5×5×5 k-mesh) to 17 s (55 atoms, 1 k-point, charged cell) on 4 vCPUs, summing to 66 s.", "The learned potential PET-MAD, relaxations and nudged elastic bands for an interstitial's hops (55 atoms, minima and saddles relaxed again with 325 atoms): 60 s on 16 vCPUs (Intel Xeon).", "The learned potential PET-OMat, relaxations and nudged elastic bands for an interstitial's hops (55 atoms, at least 1 path, minima and saddles relaxed again with 325 atoms): 55 s on 16 vCPUs (Intel Xeon).", "The learned potential PET-OMat, finite-difference Hessian to precondition DFT's steps, 2 runs (55 atoms): 35 to 37 s each on 4 vCPUs (AMD EPYC).", "Together these used 57 vCPU-minutes."]}}